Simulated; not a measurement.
{"formula": "Ba3Gd2P4S16", "space_group": "Pbcn", "property": "a calculation that gave no result", "of": "the f ion's valence, multiplet and levels, and the gap that they leave", "method": {"name": "the Hubbard-I limit, starting from the crystal as relaxed in r²SCAN", "program": "Elk 10.2.4", "in_general": "All-electron PBEsol holds the f electrons in the core. Half an electron more or fewer gives the energy to gain or lose one. The free ion's multiplets are added, scaled to the lanthanides' measured spectra and ionisation energies (NIST). Mixing, crystal field and relaxation are left out. The loss energy is within 0.4 eV of EuO's and Ce₂O₃'s measured gaps, the gain energy 1 eV under Eu₂O₃'s (arXiv:1203.6771, cond-mat/0503667). Elk gives the crystal's levels, Quantum ESPRESSO 7.5 the free ion's level and orbital, and TRIQS its multiplets. Our own scripts integrate the orbital's repulsion, add these up and choose the valence."}, "notes": ["Its times may leave out other runs that it had begun."], "structure": {"cell": {"a": 19.313, "b": 10.374, "c": 12.767}, "sites": [["Ba", "4c", 0, 0.1173, 0.25], ["Ba", "8d", 0.2275, 0.2109, 0.608], ["Gd", "8d", 0.0737, 0.3718, 0.8876], ["P", "8d", 0.1033, 0.4959, 0.1399], ["P", "8d", 0.131, 0.0616, 0.9518], ["S", "8d", 0.0176, 0.3881, 0.1004], ["S", "8d", 0.0323, 0.118, 0.9146], ["S", "8d", 0.0694, 0.32, 0.6686], ["S", "8d", 0.1464, 0.0687, 0.1117], ["S", "8d", 0.1497, 0.1158, 0.3948], ["S", "8d", 0.1526, 0.434, 0.2684], ["S", "8d", 0.1682, 0.4938, 0.5152], ["S", "8d", 0.1922, 0.2058, 0.8872]], "relaxed_in": "r²SCAN", "starting_structure": "a measured one from the Crystallography Open Database"}, "notes_on_the_results": {"notes": ["It was stopped before it finished."]}, "run_times": {"this_calculation": ["Elk, PBEsol all-electron ground state with f electrons in the core, 2 runs (100 atoms): 15 h each on 16 vCPUs (AMD EPYC).", "Elk, PBEsol all-electron ground state with f electrons in the core, unfinished (100 atoms): 3.5 h on 32 vCPUs (AMD EPYC).", "Together these used 584 vCPU-hours."]}}